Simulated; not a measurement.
{"formula": "Ca2BiCrO6", "space_group": "P2_1/m", "property": "refractive index and optical absorption", "method": {"name": "r²SCAN+U by independent particles, moved to HSE06's gap, without excitons, local fields, phonons or spin–orbit coupling", "program": "dft", "known_error": "We have no test on magnets, and in our tests on 54 other crystals with direct gaps over 1.2 eV, it missed the refractive index measured below the gap by 3% on average."}, "notes": ["The onsets share the error of HSE06's gap. In our tests on 44 magnetic insulators of 3d metals, HSE06 missed the measured gap, mostly an edge of absorption, by 0.7 eV on average, and was usually too wide.", "The remaining notes are on the crystal's structure and ground state.", "In our tests on oxides, the gap in r²SCAN with a U missed measured ones by 0.5 eV on average, and was about as often too wide as too narrow.", "r²SCAN+U can choose the wrong magnetic order, or give one to a crystal that really has none."], "caution": "Some of these results are doubtful; see the notes after them.", "values": {"refractive_index_at_long_wavelengths": 2.23, "electronic_permittivity": 4.95, "refractive_index_at_589_nm": 2.48, "refractive_index_at_589_nm_by_polarisation": {"along b": 2.36, "at 23° from a": 2.51, "at 23° from c": 2.56}, "birefringence_at_long_wavelengths": 0.094, "birefringence_at_589_nm": 0.197, "abbe_number": null, "onset_of_direct_absorption_at_1_per_μm_eV": 2.14, "onset_above_band_gap_eV": 0.27, "onset_of_direct_absorption_at_10_per_μm_eV": 3.01, "direct_absorption_at_589_nm_per_μm": 0.65, "efficiency_of_an_ideal_solar_cell_0.5_μm_thick_by_direct_absorption_percent": 17.9}, "structure": {"cell": {"a": 5.441, "b": 7.956, "c": 5.654, "beta": 89.84}, "sites": [["Ca", "2e", 0.0198, 0.25, 0.4243], ["Ca", "2e", 0.4917, 0.25, 0.9542], ["Cr", "2a", 0, 0, 0], ["Bi", "2d", 0.5, 0, 0.5], ["O", "2e", 0.614, 0.25, 0.542], ["O", "2e", 0.9052, 0.25, 0.0328], ["O", "4f", 0.1912, 0.0554, 0.7034], ["O", "4f", 0.2983, 0.056, 0.1963]], "relaxed_in": "r²SCAN+U (U = 1 eV on Cr)", "starting_structure": "a guess, made by putting other elements into a known structure and scaling its cell"}, "ground_state": {"method": "r²SCAN+U", "program": "dft", "energy_above_hull_meV_per_atom": 117, "magnetic_order": "antiferromagnetic"}, "notes_on_the_results": {"notes": ["Every transition is moved up by 1.05 eV, which makes the least direct gap 1.90 eV, as in HSE06. The band gap in HSE06 is 1.87 eV, and without phonons nothing is absorbed between the two.", "The transition across r²SCAN+U's least direct gap, at Γ, is forbidden or nearly so: its Kane energy 2|p|²/m is under 0.01 eV. No transition at that point up to 3.0 eV higher has a mean Kane energy of 1 eV.", "The polarisations' onsets lie close together: their spread, from where one reaches 1 per μm to where all do, is 0.05 eV.", "Up to 9 eV, the mean ε₂, smoothed by 0.1 eV, has peaks of 2.8 at 3.3 eV, 4.1 at 5.6 eV, 3.1 at 6.7 eV and 5.2 at 7.7 eV.", "Light of 589 nm lies above the direct gap, so the index there is the real part of a complex one, which we haven't tested and which can change fast with the wavelength. The mean index rises by 0.1418 from 656 to 486 nm, for an Abbe number of 10.5, which doesn't count, since the crystal absorbs at or near those wavelengths.", "Sunlight (AM1.5G) offers 17.6 mA/cm² above the band gap of 1.87 eV, of which a film 500 nm thick on a mirror, with no reflection at its front, absorbs 12.4. With only the radiative loss of a perfect absorber with that gap, a film's efficiency would be 17.9%. That is as uncertain as the absorption near the edge.", "The shift exceeds the gap that it corrects, so the strength of the absorption near the edge is uncertain. Where that absorption is strong, the index is uncertain too, even at long wavelengths. In a magnet one shift for all transitions is crude, and those within an ion's own shell, which colour many such crystals, are missing. If p, d or f levels of Bi form a band edge, spin–orbit coupling mixes them, which can brighten a weak or forbidden transition, though not one that parity forbids.", "The remaining notes are on the crystal's structure and ground state.", "The crystal lies 117 meV per atom above another structure of this formula, one from OQMD in space group Cmc2_1."]}, "run_times": {"this_property": ["HSE06 single point with band energies (20 atoms, 36 k-points, bands at 7 k-points, spin-polarised): 58 s on 16 vCPUs (AMD EPYC).", "r²SCAN+U single point with independent-particle optics (20 atoms, 150 k-points, 75-point k-mesh for the optics, 171 bands, k·p interpolation between the k-points, spin-polarised): 81 s on 16 vCPUs (AMD EPYC).", "r²SCAN+U single point with independent-particle optics (20 atoms, 150 k-points, 1 k-point for the optics, 56 empty bands, spin-polarised): 73 s on 16 vCPUs (AMD EPYC).", "Together these used 57 vCPU-minutes."]}}